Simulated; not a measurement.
{"formula": "TmAu", "space_group": "Pm-3m", "property": "relaxed structure and ground state", "method": {"name": "revPBE+D3", "program": "our DFT code", "in_general": "The crystal is relaxed with density functional theory in our DFT code, a plane-wave PAW code, using revPBE+D3, with spin. That is revPBE, a GGA functional, with the D3(BJ) correction for dispersion forces. DFT starts from a learned potential's guess (PET-MAD or PET-OMat) where that lies near the starting structure, and from the starting structure too where the guess goes far. A few collinear magnetic orders are tried wherever a moment survives, and the relaxation keeps the starting symmetry unless such an order lowers it. All this is at 0 K, for perfectly ordered crystals, without zero-point energy, spin–orbit coupling or a Hubbard U.", "caveats": ["Holding 4f in the core can leave false steps in formation energy against La and Lu, which keep it in the valence. We haven't measured them in revPBE+D3. A frozen 4f shell overstates the lanthanides' contraction. In our r²SCAN tests against measured cells, insulators' volumes were typically 2% too large with Pr or Nd and 1 to 2% too small with Dy to Tm, against 0.5% too large with Y, La or Lu.", "Our PAW files hold the 4f electrons of Tm in the core, as those of a trivalent ion, so its 4f moments and levels are left out unless a method treats that shell by name."]}, "notes": ["Tm is calculated as trivalent, with its 4f electrons held in the core, so their moment and levels are left out. Its PAW file is pslibrary's, regenerated by Quantum ESPRESSO 7.5's atomic code with an added f projector that was set by agreement with VASP.", "Holding 4f in the core can leave false steps in formation energy against La and Lu, which keep it in the valence. We haven't measured them in revPBE+D3. A frozen 4f shell overstates the lanthanides' contraction. In our r²SCAN tests against measured cells, insulators' volumes were typically 2% too large with Pr or Nd and 1 to 2% too small with Dy to Tm, against 0.5% too large with Y, La or Lu."], "structure": {"cell": {"a": 3.494}, "sites": [["Tm", "1a", 0, 0, 0], ["Au", "1b", 0.5, 0.5, 0.5]], "relaxed_in": "revPBE+D3", "starting_structure": "a measured one from the Crystallography Open Database", "before_relaxation": {"space_group": "Pm-3m", "cell": {"a": 3.52}, "sites": [["Tm", "1a", 0, 0, 0], ["Au", "1b", 0.5, 0.5, 0.5]]}}, "values": {"volume_Å3_per_atom": 21.33, "density_g_per_cm3": 14.24, "formation_energy_eV_per_atom": -0.868, "band_gap_eV": 0.0, "magnetic_order_without_4f_moments": "none"}, "measured": ["Measured at an unlisted temperature: a = 3.520 Å (McMasters et al., Journal of the Less Common Metals, 1971; COD 1510316). The relaxed volume is 2.2% smaller."], "notes_on_the_results": {"notes": ["Relaxed TmAu: space group Pm-3m, 2 atoms in the primitive cell, 21.33 Å³ per atom, 14.24 g/cm³", "Neighbours: Tm has 8 Au at 3.03 Å and 6 Tm at 3.49 Å. Au has 8 Tm at 3.03 Å and 6 Au at 3.49 Å.", "Formation energy: −0.868 eV per atom, from hcp Tm (space group P6_3/mmc) and fcc Au (space group Fm-3m).", "Magnetism: no moments. No lower state came from starting with parallel spins. Tm's 4f moment is left out, since its 4f electrons are held in the core.", "Band gap (revPBE+D3): none, so it is a metal. The density of states at the Fermi level, averaged over about 0.1 eV, is 0.47 per eV per atom."]}, "run_times": {"this_calculation": ["Our DFT code, revPBE+D3 single point, 4 runs (2 atoms): from 2 s (256 k-points, spin-polarised) to 4 s (1,372 k-points, spin-polarised, light settings) on 4 vCPUs (Intel Xeon), summing to 12 s.", "Our DFT code, revPBE+D3 relaxation, 2 runs (2 atoms): 12 s (5,324 k-points, 4 steps) and 13 s (2,048 k-points, 7 steps) on 4 vCPUs (Intel Xeon).", "Our DFT code, revPBE+D3 single point with band energies (2 atoms, 11×11×11 k-mesh, bands at 176 k-points): 3 s on 4 vCPUs (Intel Xeon).", "s-dftd3, D3 dispersion energies at several volumes (2 atoms): 1 s on 4 vCPUs (Intel Xeon).", "Together these used 2.7 vCPU-minutes."]}}